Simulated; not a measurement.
{"formula": "K2SnS3", "space_group": "P-1", "property": "effective masses", "method": {"name": "r²SCAN+rVV10 without spin–orbit coupling or phonons, as the bare bands' conductivity masses, averaged over each edge's carriers at 300 K", "program": "The DFT code and BoltzTraP2 26.3.1", "known_error": "We have no test on bands as narrow as its holes', whose masses depend strongly on the functional, and whose real carriers often hop as small polarons, while in our tests the electrons' masses of 12 semiconductors were 8% off HSE06's."}, "notes": ["A carrier's mass is the harmonic mean over directions.", "The distance to the next band is the least at one k-point, among the states within 0.1 eV of the edge.", "Coordinates of k are in the reciprocal axes of the conventional cell.", "The remaining notes are on the crystal's structure and ground state.", "The gap in r²SCAN+rVV10 is typically 20 to 30% too narrow, by our tests."], "values": {"electron_mass_mₑ": 0.5, "electron_masses_by_direction_mₑ": {"at 17° from [01−1]": 0.44, "at 21° from [1−1−1]": 0.51, "at 20° from a": 0.57}, "electron_density_of_states_mass_mₑ": 0.48, "effective_density_of_conduction_states_at_300_K_per_cm3": 8.3e+18, "conduction_bottom_at": "Γ", "distance_to_the_next_conduction_band_eV": 0.42, "hole_mass_mₑ": 3.3, "hole_masses_by_direction_mₑ": {"at 8° from a": 1.3, "at 8° from the normal to the ab plane": 9.4, "at 11° from the normal to the ac plane": 34}, "hole_density_of_states_mass_mₑ": 7.2, "effective_density_of_valence_states_at_300_K_per_cm3": 4.8e+20, "valence_top_at": "near k = (0.02, 0.07, 0.22)", "distance_to_the_next_valence_band_eV": 0.01}, "structure": {"cell": {"a": 6.647, "b": 7.378, "c": 8.154, "alpha": 75.6, "beta": 73.99, "gamma": 67.44}, "sites": [["K", "2i", 0.0909, 0.2087, 0.1239], ["K", "2i", 0.3611, 0.5329, 0.3073], ["Sn", "2i", 0.3501, 0.0658, 0.6941], ["S", "2i", 0.1471, 0.3993, 0.7179], ["S", "2i", 0.2751, 0.9433, 0.4671], ["S", "2i", 0.3667, 0.8156, 0.9368]], "relaxed_in": "r²SCAN+rVV10", "starting_structure": "a calculated one from the Materials Project"}, "ground_state": {"method": "r²SCAN+rVV10", "program": "dft", "energy_above_hull_meV_per_atom": 0, "magnetic_order": "none"}, "notes_on_the_results": {"notes": ["The valence band comes within 0.02 eV of its top at Γ too."]}, "run_times": {"this_property": ["r²SCAN+rVV10 single point with band energies, 5 runs (12 atoms, 36 k-points): from 6 s (bands at 85 k-points) to 18 s (bands at 281 k-points) on 16 vCPUs, summing to 64 s.", "r²SCAN+rVV10 single point with band energies (12 atoms, 36 k-points, bands at 1 k-point): 18 s on 4 vCPUs (Intel Xeon).", "BoltzTraP2, band interpolation and Boltzmann transport (12 atoms, 8 bands, 595 irreducible k-points): 13 s on 4 vCPUs (AMD EPYC).", "Together these used 19 vCPU-minutes."]}}